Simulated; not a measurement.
{"defect": "C in place of O", "place": "1.3 Å from the electrode's outer plane at interface 1", "stack": "monoclinic HfO₂(010) between Pt(111) electrodes", "series": ["C in place of O, in a stack of monoclinic HfO₂(010) between Pt(111) electrodes, by its depth", "Impurities in place of O at interface 1, in a stack of monoclinic HfO₂(010) between Pt(111) electrodes, by the element", "C in place of O at the interface, for monoclinic HfO₂ between electrodes, by the electrode"], "model": "The clean cell has 248 atoms and an area of 107 Å², with sides of 11.0 and 10.2 Å. It repeats the electrode and the oxide with no vacuum, so it's a shorted capacitor with two interfaces, whose outer planes of metal are 21.2 Å apart. The electrode is 5 atomic planes of fcc Pt(111). It's strained by +2.0% and −2.7% in the plane, to fit the oxide, which has r²SCAN's lattice. The oxide has its exact formula, with no further oxygen for the electrode. From interface 1 to 2, its planes of 8 cations have 8, 16, 16, 16, 16, 16, 16 and 8 O atoms before, between and after them. The learned potential PET-MAD annealed its faces from 2200 K, with springs that kept the electrode whole and the layers from mixing. r²SCAN took the lowest of 3 such stacks, tried 28 local disturbances on it (none of the last round lowered it by over 0.06 eV), and relaxed its atoms and period. It is one model, and a real interface has many structures.", "method": "Plane-wave PAW DFT, with waves that fade out about a cutoff of 510 eV and end at 561, a shifted 2×2×1 k-mesh and 0.2 eV of Gaussian smearing, extrapolated to none. The meta-GGA r²SCAN relaxed all the atoms. The screened hybrid HSE06, the meta-GGA LAK and the GGA PBEsol are single points on its structures. Each functional's last run had a search for lower electronic states, and a free spin unless a note says otherwise. A hybrid gives the oxide the widest gap of these, and is the least suited to the metal. The learned potential PET-MAD relaxed 11 starts at this site. r²SCAN relaxed 3 of the resulting forms. Before r²SCAN's lowest form was chosen, another learned potential relaxed 64 distortions of the best so far, and r²SCAN relaxed 2 of the new forms that it gave. The lattice is the clean stack's. Every formation energy includes r²SCAN's step to a 4×4×1 mesh, which is +0.05 eV. The oxide's band edges are its bulk's in the same functional, lined up by the potential at its inner atoms. The cell is neutral, so any charge on the defect comes from the electrodes, whose Fermi level sets it. Every value is for this cell's 9.4 × 10¹³ defects per cm², with no correction to a lone defect. Inside the oxide that density favours smaller charges, lowers a positive defect's levels and raises a negative one's. No value has vibrations or temperature.", "known_errors": "Against 10 measured barriers for electrons, in stacks with stoichiometric interfaces, HSE06 was 1.34 eV off on average (42% of their size), mostly too low. That failed our check, as it did no better between like cases than predicting no change. Against 8 measured barriers for electrons, in stacks with oxidised interfaces, HSE06 was 0.80 eV off on average (25% of their size), mostly too low. That failed our check, as it did no better between like cases than predicting no change. A defect's shift of the barrier had the measured sign in 9 of 9 cases in HSE06, as a median over sites, though 7 of those medians were under 0.1 eV. No formation energy or size of a shift was checked. Where this model's barriers differ from a real gate's, a defect inside the oxide can take another charge there, and its energy differs by about its charge times that. In r²SCAN, doubling the cell's area (at one k-point) lowered the formation energies of charged defects inside the oxide by 0.07 to 0.21 eV in HfO₂ (four cases, averaging 3.5% of their mean size) and by 0.4 to 0.5 eV in SiO₂ (three, 23%). It moved two in amorphous Al₂O₃ by −0.1 and +0.7 eV, the second of which had rebuilt the small cell's glass, and two at an interface by up to 0.06 eV. A harder search, from other random starts, agreed within 0.02 eV in 22 of 23 sampled cases, and lowered one O vacancy in a glass by 1.4 eV (23%). Both used only PET-MAD. Further starts from another learned potential lowered 5 of 50 cases by over 0.1 eV, by a median of 0.4 eV (19%) and up to 4.8, and the method says whether this case had those. No search annealed, so a lower form can still be missed, above all in a glass.", "notes": ["With a free spin HSE06 makes a false magnet of this electrode (0.34 μB on its average atom), so its values here have no spin.", "With a free spin LAK makes a false magnet of this electrode (0.29 μB on its average atom), so its values here have no spin."], "conventions": "A formation energy exchanges atoms with graphite and O₂ molecules. A solid element has its r²SCAN structure and no spin. Edges and peaks count from the Fermi level, and the near atoms' places from the defect, with z rising through the oxide from interface 1 to 2. The barrier runs from the Fermi level to the oxide's conduction edge. The bands' shift fades towards a far electrode because the two are shorted. The barrier's shift follows that of the bands back to the nearer interface, and a positive one raises the electrode's effective work function. A peak is one in the density of Kohn–Sham states on the oxide's atoms near the defect, between −5 and +2.8 eV, and isn't a charge transition level. An orbital of both spins that lay wholly on those atoms would count as two states.", "the_site_in_the_clean_stack_in_r²SCAN": [{"atom": "O85", "bonds_angstrom": ["Hf 2.05", "Pt 2.14", "Hf 2.18"], "bader_charge": -1.18}], "electron_barrier_of_the_clean_interface_eV": {"HSE06": 2.74, "LAK": 2.38, "r²SCAN": 2.26, "PBEsol": 1.93}, "agreement_of_the_functionals": {"formation_energy": "the same sign in all, with a spread of 0.47 eV, or 14% of its mean size", "shift_of_the_barrier": "the same sign in all, with a spread of 0.03 eV, or 17% of its mean size"}, "relaxed_structure": {"r²SCAN": {"bonds_angstrom": {"C249": {"Pt73": 1.98, "Pt74": 2.01, "Pt70": 2.06, "Hf92": 2.38, "Hf94": 2.66}}, "largest_move_of_a_host_atom_angstrom": {"within 5 Å": 0.32, "beyond": 0.08}, "near_atoms_angstrom": {"C249": [0.0, 0.0, 0.0], "Pt73": [-0.03, -1.73, -0.97], "Pt74": [1.47, 0.73, -1.15], "Pt70": [-1.36, 0.65, -1.41], "Hf92": [-1.76, 0.94, 1.3], "Hf94": [1.5, 1.5, 1.61], "O82": [-0.24, 2.61, 0.86], "O103": [-0.26, 1.05, 2.86], "Pt71": [0.01, 3.05, -1.34], "Pt77": [2.65, -1.72, -1.25], "O100": [-2.42, -0.71, 2.29], "O107": [2.05, -0.06, 2.84], "Hf93": [0.02, -3.22, 1.7], "Pt69": [-2.83, -1.69, -1.57], "O109": [-0.22, -1.87, 3.14], "O88": [-3.72, 0.69, 0.67], "Pt59": [1.24, -0.9, -3.64]}}}, "other_minima_without_the_electronic_search": {"r²SCAN": [{"eV_higher": 0.4, "bonded_to": "three Pt and one Hf"}, {"eV_higher": 0.46, "bonded_to": "three Pt and one Hf"}, {"eV_higher": 0.5, "bonded_to": "three Pt and two Hf"}]}, "electrons": {"HSE06": {"oxide_edges_nearest_the_defect_in_the_clean_stack_eV": {"valence": -2.94, "conduction": 2.74}, "those_edges_as_the_layer_of_defects_shifts_them_eV": {"valence": -3.08, "conduction": 2.6}, "peaks_that_it_adds_in_that_gap": "none found", "bader_electrons_gained_by_the_electrode": 0.29, "bader_charges": {"C249": -0.68, "Pt73": -0.08, "Pt74": -0.14, "Pt70": -0.12, "Hf92": 2.61, "Hf94": 2.65}, "their_changes_from_the_clean_stack": {"Pt73": -0.23, "Pt74": 0.17, "Pt70": 0.16, "Hf92": -0.06, "Hf94": 0.01}, "shift_of_the_oxide's_bands_eV_by_distance_from_that_interface": {"4 Å": -0.15, "8 Å": -0.13, "11 Å": -0.1, "14 Å": -0.06, "17 Å": -0.04}}, "LAK": {"oxide_edges_nearest_the_defect_in_the_clean_stack_eV": {"valence": -2.42, "conduction": 2.38}, "those_edges_as_the_layer_of_defects_shifts_them_eV": {"valence": -2.56, "conduction": 2.25}, "peaks_that_it_adds_in_that_gap": "none found", "bader_electrons_gained_by_the_electrode": 0.26, "bader_charges": {"C249": -0.75, "Pt73": -0.06, "Pt74": -0.13, "Pt70": -0.11, "Hf92": 2.62, "Hf94": 2.65}, "their_changes_from_the_clean_stack": {"Pt73": -0.21, "Pt74": 0.18, "Pt70": 0.18, "Hf92": -0.04, "Hf94": 0.01}, "shift_of_the_oxide's_bands_eV_by_distance_from_that_interface": {"4 Å": -0.15, "8 Å": -0.13, "11 Å": -0.1, "14 Å": -0.06, "17 Å": -0.03}}, "r²SCAN": {"oxide_edges_nearest_the_defect_in_the_clean_stack_eV": {"valence": -2.32, "conduction": 2.26}, "those_edges_as_the_layer_of_defects_shifts_them_eV": {"valence": -2.46, "conduction": 2.12}, "peaks_that_it_adds_in_that_gap": "none found", "bader_electrons_gained_by_the_electrode": 0.25, "bader_charges": {"C249": -0.72, "Pt73": -0.07, "Pt74": -0.14, "Pt70": -0.11, "Hf92": 2.56, "Hf94": 2.6}, "their_changes_from_the_clean_stack": {"Pt73": -0.22, "Pt74": 0.18, "Pt70": 0.17, "Hf92": -0.05, "Hf94": 0.01}, "spin_on_the_near_atoms_muB": 0.0, "shift_of_the_oxide's_bands_eV_by_distance_from_that_interface": {"4 Å": -0.14, "8 Å": -0.13, "11 Å": -0.09, "14 Å": -0.06, "17 Å": -0.03}}, "PBEsol": {"oxide_edges_nearest_the_defect_in_the_clean_stack_eV": {"valence": -2.05, "conduction": 1.93}, "those_edges_as_the_layer_of_defects_shifts_them_eV": {"valence": -2.17, "conduction": 1.8}, "peaks_that_it_adds_in_that_gap": "none found", "bader_electrons_gained_by_the_electrode": 0.22, "bader_charges": {"C249": -0.67, "Pt73": -0.08, "Pt74": -0.14, "Pt70": -0.11, "Hf92": 2.44, "Hf94": 2.48}, "their_changes_from_the_clean_stack": {"Pt73": -0.21, "Pt74": 0.17, "Pt70": 0.15, "Hf92": -0.06, "Hf94": 0.01}, "spin_on_the_near_atoms_muB": 0.0, "shift_of_the_oxide's_bands_eV_by_distance_from_that_interface": {"4 Å": -0.13, "8 Å": -0.11, "11 Å": -0.08, "14 Å": -0.05, "17 Å": -0.03}}}, "run_times": ["search of the defect's forms with the learned potential PET-MAD (248 atoms): 221 s on 16 vCPUs (AMD EPYC).", "relaxation with r²SCAN, 6 runs (248 atoms): 144 to 1,012 s each on 16 vCPUs (AMD EPYC, AMD EPYC 9755, Intel Xeon, Intel Xeon 6975P-C).", "single point with r²SCAN, 4 runs (248 atoms): 320 to 2,342 s each on 32 vCPUs (AMD EPYC, AMD EPYC 9755).", "relaxations with a learned potential, and not DFT (248 atoms): 9 s on one shared H100.", "single point with HSE06, 2 runs (248 atoms): 98 to 614 s each on one H200.", "single point with HSE06 (248 atoms): 5,855 s on 60 vCPUs (Intel Xeon).", "single point with LAK (248 atoms): 2,996 s on 32 vCPUs (AMD EPYC).", "single point with LAK, 2 runs (248 atoms): 590 to 1,968 s each on 16 vCPUs (AMD EPYC, Intel Xeon Platinum 8488C).", "single point with PBEsol, 2 runs (248 atoms): 451 to 1,601 s each on 32 vCPUs (AMD EPYC, AMD EPYC 9755)."]}